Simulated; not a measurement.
{"formula": "Ag2ZnZr2F14", "space_group": "C2/m", "property": "infrared spectrum", "method": {"name": "r²SCAN, from the harmonic vibrations at Γ and the Born charges, with those charges from Berry phases, and with the electronic permittivity in HSE06", "program": "dft", "known_error": "In our tests of r²SCAN on 200 measured infrared and Raman lines of 41 crystals, half of the frequencies were within 1.6% and nine in ten within 7%, soft ones worst, but no intensity was compared with a measurement; none of those tests was on a magnet."}, "notes": ["In our tests HSE06's electronic permittivity was 5% below the measured one in MnO, and 7 to 25% below PBEsol+U's in four oxides.", "By symmetry, the optical modes are 14Ag + 10Bg, seen in Raman spectra alone; and 12Au + 18Bu, seen in infrared spectra alone.", "Only a few kinds of bond are examined in naming a mode's motion, so it may also stretch others.", "The magnetic order has less symmetry than the atoms, and the modes are averaged over its domains, so any splitting that it causes is left out.", "The lines are at their harmonic, transverse frequencies. Stability away from Γ wasn't calculated. Intensities are areas, averaged over directions and for a mole of the formula as it's written. A relative one has the largest as 100, and is null where symmetry forbids the line. Brackets give the direction of the field that is absorbed. Only the main shares of the kinetic energy are given.", "The remaining notes are on the crystal's structure and ground state.", "r²SCAN can choose the wrong magnetic order, or give one to a crystal that really has none."], "caution": "Some of these results are doubtful; see the notes after them.", "values": {"infrared_active_lines": 30, "strongest_line_cm-1": 452, "its_intensity_km_per_mol": 1178, "total_intensity_km_per_mol": 8030, "highest_polar_longitudinal_frequency_cm-1": 666, "lines": [{"frequency_cm-1": 21, "symmetry": "Bg", "relative_intensity": null, "raman_active": true, "kinetic_energy": "F 97%"}, {"frequency_cm-1": 43, "symmetry": "Au (∥ b)", "relative_intensity": 0, "raman_active": false, "kinetic_energy": "F 98%"}, {"frequency_cm-1": 55, "symmetry": "Bu (⊥ b)", "relative_intensity": 0, "raman_active": false, "kinetic_energy": "F 100%"}, {"frequency_cm-1": 66, "symmetry": "Ag", "relative_intensity": null, "raman_active": true, "kinetic_energy": "F 94%"}, {"frequency_cm-1": 67, "symmetry": "Bg", "relative_intensity": null, "raman_active": true, "kinetic_energy": "F 76%, Ag 17%"}, {"frequency_cm-1": 73, "symmetry": "Bu (⊥ b)", "relative_intensity": 5, "raman_active": false, "kinetic_energy": "F 51%, Ag 40%"}, {"frequency_cm-1": 74, "symmetry": "Ag", "relative_intensity": null, "raman_active": true, "kinetic_energy": "Ag 79%, F 18%"}, {"frequency_cm-1": 80, "symmetry": "Au (∥ b)", "relative_intensity": 2, "raman_active": false, "kinetic_energy": "F 85%"}, {"frequency_cm-1": 88, "symmetry": "Au (∥ b)", "relative_intensity": 1, "raman_active": false, "kinetic_energy": "F 91%"}, {"frequency_cm-1": 99, "symmetry": "Bg", "relative_intensity": null, "raman_active": true, "kinetic_energy": "F 65%, Ag 26%"}, {"frequency_cm-1": 102, "symmetry": "Ag", "relative_intensity": null, "raman_active": true, "kinetic_energy": "F 63%, Ag 21%, Zr 17%"}, {"frequency_cm-1": 107, "symmetry": "Bu (⊥ b)", "relative_intensity": 2, "raman_active": false, "kinetic_energy": "F 84%"}, {"frequency_cm-1": 135, "symmetry": "Bu (⊥ b)", "relative_intensity": 7, "raman_active": false, "kinetic_energy": "F 69%, Ag 29%"}, {"frequency_cm-1": 143, "symmetry": "Au (∥ b)", "relative_intensity": 1, "raman_active": false, "kinetic_energy": "F 53%, Zn 27%, Ag 18%"}, {"frequency_cm-1": 148, "symmetry": "Bg", "relative_intensity": null, "raman_active": true, "kinetic_energy": "F 86%"}, {"frequency_cm-1": 150, "symmetry": "Ag", "relative_intensity": null, "raman_active": true, "kinetic_energy": "F 73%"}, {"frequency_cm-1": 151, "symmetry": "Bu (⊥ b)", "relative_intensity": 7, "raman_active": false, "kinetic_energy": "F 73%, Zn 17%"}, {"frequency_cm-1": 154, "symmetry": "Bu (⊥ b)", "relative_intensity": 1, "raman_active": false, "kinetic_energy": "F 50%, Ag 33%"}, {"frequency_cm-1": 155, "symmetry": "Au (∥ b)", "relative_intensity": 22, "raman_active": false, "kinetic_energy": "F 68%, Zn 27%"}, {"frequency_cm-1": 187, "symmetry": "Bu (⊥ b)", "relative_intensity": 36, "raman_active": false, "kinetic_energy": "F 58%, Zn 35%"}, {"frequency_cm-1": 192, "symmetry": "Au (∥ b)", "relative_intensity": 0, "raman_active": false, "kinetic_energy": "F 84%"}, {"frequency_cm-1": 193, "symmetry": "Bg", "relative_intensity": null, "raman_active": true, "kinetic_energy": "F 69%, Zr 31%"}, {"frequency_cm-1": 198, "symmetry": "Ag", "relative_intensity": null, "raman_active": true, "kinetic_energy": "F 72%, Zr 20%"}, {"frequency_cm-1": 206, "symmetry": "Ag", "relative_intensity": null, "raman_active": true, "kinetic_energy": "F 75%, Zr 21%"}, {"frequency_cm-1": 206, "symmetry": "Bu (⊥ b)", "relative_intensity": 4, "raman_active": false, "kinetic_energy": "Zn 55%, Zr 28%, F 17%"}, {"frequency_cm-1": 218, "symmetry": "Au (∥ b)", "relative_intensity": 1, "raman_active": false, "kinetic_energy": "F 99%"}, {"frequency_cm-1": 218, "symmetry": "Bu (⊥ b)", "relative_intensity": 4, "raman_active": false, "kinetic_energy": "F 84%"}, {"frequency_cm-1": 225, "symmetry": "Ag", "relative_intensity": null, "raman_active": true, "kinetic_energy": "F 55%, Ag 33%"}, {"frequency_cm-1": 233, "symmetry": "Bg", "relative_intensity": null, "raman_active": true, "kinetic_energy": "F 97%"}, {"frequency_cm-1": 248, "symmetry": "Ag", "relative_intensity": null, "raman_active": true, "kinetic_energy": "Zr 41%, Ag 37%, F 21%"}, {"frequency_cm-1": 258, "symmetry": "Bu (⊥ b)", "relative_intensity": 1, "raman_active": false, "kinetic_energy": "Zr 46%, F 32%, Zn 19%"}, {"frequency_cm-1": 271, "symmetry": "Bg", "relative_intensity": null, "raman_active": true, "kinetic_energy": "F 49%, Ag 29%, Zr 22%"}, {"frequency_cm-1": 284, "symmetry": "Bu (⊥ b)", "relative_intensity": 65, "raman_active": false, "kinetic_energy": "F 62%, Zn 20%, Zr 17%"}, {"frequency_cm-1": 292, "symmetry": "Au (∥ b)", "relative_intensity": 0, "raman_active": false, "kinetic_energy": "F 44%, Zr 25%, Ag 16%"}, {"frequency_cm-1": 299, "symmetry": "Au (∥ b)", "relative_intensity": 2, "raman_active": false, "kinetic_energy": "F 72%, Zr 20%"}, {"frequency_cm-1": 320, "symmetry": "Ag", "relative_intensity": null, "raman_active": true, "kinetic_energy": "F 80%, Zr 20%"}, {"frequency_cm-1": 339, "symmetry": "Bg", "relative_intensity": null, "raman_active": true, "kinetic_energy": "F 84%"}, {"frequency_cm-1": 361, "symmetry": "Bu (⊥ b)", "relative_intensity": 20, "raman_active": false, "kinetic_energy": "F 89%", "motion": "stretches Zr–F"}, {"frequency_cm-1": 368, "symmetry": "Au (∥ b)", "relative_intensity": 88, "raman_active": false, "kinetic_energy": "F 82%"}, {"frequency_cm-1": 381, "symmetry": "Bg", "relative_intensity": null, "raman_active": true, "kinetic_energy": "F 93%", "motion": "stretches Zr–F"}, {"frequency_cm-1": 385, "symmetry": "Au (∥ b)", "relative_intensity": 2, "raman_active": false, "kinetic_energy": "F 99%"}, {"frequency_cm-1": 395, "symmetry": "Ag", "relative_intensity": null, "raman_active": true, "kinetic_energy": "F 85%"}, {"frequency_cm-1": 421, "symmetry": "Bu (⊥ b)", "relative_intensity": 38, "raman_active": false, "kinetic_energy": "F 96%", "motion": "stretches Zr–F"}, {"frequency_cm-1": 431, "symmetry": "Bg", "relative_intensity": null, "raman_active": true, "kinetic_energy": "F 84%, Zr 16%", "motion": "stretches Zr–F"}, {"frequency_cm-1": 447, "symmetry": "Ag", "relative_intensity": null, "raman_active": true, "kinetic_energy": "F 86%", "motion": "stretches Zr–F"}, {"frequency_cm-1": 452, "symmetry": "Au (∥ b)", "relative_intensity": 100, "raman_active": false, "kinetic_energy": "F 86%", "motion": "stretches Zr–F and Zn–F"}, {"frequency_cm-1": 454, "symmetry": "Bu (⊥ b)", "relative_intensity": 72, "raman_active": false, "kinetic_energy": "F 93%", "motion": "stretches Zr–F"}, {"frequency_cm-1": 464, "symmetry": "Ag", "relative_intensity": null, "raman_active": true, "kinetic_energy": "F 97%", "motion": "stretches Zr–F"}, {"frequency_cm-1": 472, "symmetry": "Bu (⊥ b)", "relative_intensity": 69, "raman_active": false, "kinetic_energy": "F 95%", "motion": "stretches Zr–F and Zn–F"}, {"frequency_cm-1": 509, "symmetry": "Bu (⊥ b)", "relative_intensity": 76, "raman_active": false, "kinetic_energy": "F 90%", "motion": "stretches Zr–F"}, {"frequency_cm-1": 531, "symmetry": "Bu (⊥ b)", "relative_intensity": 42, "raman_active": false, "kinetic_energy": "F 89%"}, {"frequency_cm-1": 574, "symmetry": "Ag", "relative_intensity": null, "raman_active": true, "kinetic_energy": "F 83%, Zr 16%", "motion": "stretches Zr–F"}, {"frequency_cm-1": 618, "symmetry": "Ag", "relative_intensity": null, "raman_active": true, "kinetic_energy": "F 98%", "motion": "stretches Zr–F and Zn–F"}, {"frequency_cm-1": 622, "symmetry": "Bu (⊥ b)", "relative_intensity": 11, "raman_active": false, "kinetic_energy": "F 97%", "motion": "stretches Zr–F"}]}, "structure": {"cell": {"a": 9.021, "b": 6.643, "c": 9.157, "beta": 91}, "sites": [["Ag", "4i", 0.1915, 0, 0.3881], ["Zn", "2a", 0, 0, 0], ["Zr", "4i", 0.392, 0, 0.7946], ["F", "2b", 0, 0.5, 0], ["F", "2c", 0, 0, 0.5], ["F", "4i", 0.1926, 0, 0.8866], ["F", "4i", 0.4011, 0, 0.2871], ["F", "8j", 0.0847, 0.202, 0.1428], ["F", "8j", 0.1835, 0.32, 0.3796]], "relaxed_in": "r²SCAN", "starting_structure": "a calculated one from the Materials Project"}, "ground_state": {"method": "r²SCAN", "program": "dft", "energy_above_hull_meV_per_atom": 7, "magnetic_order": "antiferromagnetic"}, "notes_on_the_results": {"notes": ["The second strongest line, at 368 cm⁻¹, is 88% as strong as the strongest, so a small error could make them change places.", "The Born charges, as means over directions and each element's atoms, are 2.15 for Ag, 2.68 for Zn, 5.31 for Zr and −1.26 for F. A line's dipole needn't follow from the mean Born charges, since their principal values run from 1.61 to 2.74 for Ag and from −3.70 to 0.27 for F.", "The lowest vibration at Γ, at 21 cm⁻¹, is too near zero to tell whether the crystal would distort.", "The remaining notes are on the crystal's structure and ground state.", "Without a U, the gap in r²SCAN of a compound with moments on an open d shell can be several times too narrow."]}, "run_times": {"this_property": ["r²SCAN finite-difference Γ-point phonons with their ground state (38 atoms, 48 k-points, spin-polarised): 55 min on 16 vCPUs (AMD EPYC).", "r²SCAN single point with Berry-phase polarisation, 58 runs (38 atoms, 112 k-points, spin-polarised): 80 s to 3.2 min each on 16 vCPUs (AMD EPYC), summing to 2.2 h.", "HSE06 single point (38 atoms, 16 k-points, spin-polarised): 2.5 min on 16 vCPUs (AMD EPYC).", "HSE06 DFPT permittivity and Born charges with their ground state (38 atoms, 16 k-points, further k-points of its own for the field's response, spin-polarised): 18 min on 32 vCPUs (AMD EPYC).", "Together these used 59 vCPU-hours."]}}